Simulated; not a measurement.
{"series": "Responses to fields and strains: Fluorite oxides with 2 Sc on cation sites and 2 Ta on cation sites, in a cell of 32 formula units, stress-free", "what_changes": "the host", "about": "These values are gathered from the members' own records, and the series may have further members that aren't given here. A pair of members is compared in the methods that have both. The methods disagree on it if two put it in opposite orders, each by more than any stated margin, and it's otherwise too close to tell if one is within that margin. Signs are counted likewise. A percentage is null where the mean size is within the margin. Agreement between methods doesn't show that they're right.", "quantities": [{"quantity": "the polar phase's mean static permittivity", "methods_and_checks": ["DFT, for one domain at 0 K, from structures that the learned potential PET-MAD proposed. Each functional has its own relaxations. Against measurements, the static permittivity of stress-free cells in r²SCAN+rVV10 had errors of −31 to +145% (8 values) in HfO2 and its alloys and −11 to +27% (6 values) in ZrO2 and its alloys."], "members": [{"member": "Hf0.5Zr0.5O2", "r²SCAN+rVV10": 23.3, "r²SCAN": 24.1, "PBEsol": 24.6, "LDA": 23.1, "HSE06": 23.1}, {"member": "HfO2", "r²SCAN+rVV10": 21.5, "r²SCAN": 22.2, "PBEsol": 22.9, "LDA": 21.6, "HSE06": 21.4}, {"member": "ZrO2", "r²SCAN+rVV10": 25.2, "r²SCAN": 26.1, "PBEsol": 26.6, "LDA": 24.7, "HSE06": 25.0}], "agreement": {"margin": 0.2, "all methods": {"on_each_member's_sign": {"agree": 3, "disagree": 0}, "on_each_pair's_order": {"agree": 3, "disagree": 0}}, "r²SCAN against r²SCAN+rVV10": {"on_each_member's_sign": {"agree": 3, "disagree": 0}, "on_each_pair's_order": {"agree": 3, "disagree": 0}, "mean_difference": 0.8, "mean_absolute_difference_as_percent_of_the_mean_size": 3.4, "mean_absolute_difference_in_changes_between_members_as_percent_of_their_mean_size": 5.4}, "PBEsol against r²SCAN+rVV10": {"on_each_member's_sign": {"agree": 3, "disagree": 0}, "on_each_pair's_order": {"agree": 3, "disagree": 0}, "mean_difference": 1.37, "mean_absolute_difference_as_percent_of_the_mean_size": 5.9, "mean_absolute_difference_in_changes_between_members_as_percent_of_their_mean_size": 2.7}, "LDA against r²SCAN+rVV10": {"on_each_member's_sign": {"agree": 3, "disagree": 0}, "on_each_pair's_order": {"agree": 3, "disagree": 0}, "mean_difference": -0.2, "mean_absolute_difference_as_percent_of_the_mean_size": 1.1, "mean_absolute_difference_in_changes_between_members_as_percent_of_their_mean_size": 16.2}, "HSE06 against r²SCAN+rVV10": {"on_each_member's_sign": {"agree": 3, "disagree": 0}, "on_each_pair's_order": {"agree": 3, "disagree": 0}, "mean_difference": -0.167, "mean_absolute_difference_as_percent_of_the_mean_size": 0.7, "mean_absolute_difference_in_changes_between_members_as_percent_of_their_mean_size": 2.7}}}, {"quantity": "the polar phase's e33, in C/m²", "methods_and_checks": ["DFT, for one domain at 0 K, from structures that the learned potential PET-MAD proposed. Each functional has its own relaxations. Signs are for an axis along the polarisation, as counted from the fluorite structure. This quantity wasn't checked against measurements in HfO2 or ZrO2."], "members": [{"member": "Hf0.5Zr0.5O2", "r²SCAN+rVV10": -1.5, "r²SCAN": -1.38, "PBEsol": -1.42, "LDA": -1.58, "HSE06": -1.36}, {"member": "HfO2", "r²SCAN+rVV10": -1.38, "r²SCAN": -1.27, "PBEsol": -1.32, "LDA": -1.45, "HSE06": -1.31}, {"member": "ZrO2", "r²SCAN+rVV10": -1.64, "r²SCAN": -1.49, "PBEsol": -1.54, "LDA": -1.74, "HSE06": -1.43}], "agreement": {"margin": 0.015, "all methods": {"on_each_member's_sign": {"agree": 3, "disagree": 0}, "on_each_pair's_order": {"agree": 3, "disagree": 0}}, "r²SCAN against r²SCAN+rVV10": {"on_each_member's_sign": {"agree": 3, "disagree": 0}, "on_each_pair's_order": {"agree": 3, "disagree": 0}, "mean_difference": 0.127, "mean_absolute_difference_as_percent_of_the_mean_size": 8.4, "mean_absolute_difference_in_changes_between_members_as_percent_of_their_mean_size": 15.4}, "PBEsol against r²SCAN+rVV10": {"on_each_member's_sign": {"agree": 3, "disagree": 0}, "on_each_pair's_order": {"agree": 3, "disagree": 0}, "mean_difference": 0.08, "mean_absolute_difference_as_percent_of_the_mean_size": 5.3, "mean_absolute_difference_in_changes_between_members_as_percent_of_their_mean_size": 15.4}, "LDA against r²SCAN+rVV10": {"on_each_member's_sign": {"agree": 3, "disagree": 0}, "on_each_pair's_order": {"agree": 3, "disagree": 0}, "mean_difference": -0.0833, "mean_absolute_difference_as_percent_of_the_mean_size": 5.5, "mean_absolute_difference_in_changes_between_members_as_percent_of_their_mean_size": 11.5}, "HSE06 against r²SCAN+rVV10": {"on_each_member's_sign": {"agree": 3, "disagree": 0}, "on_each_pair's_order": {"agree": 3, "disagree": 0}, "mean_difference": 0.14, "mean_absolute_difference_as_percent_of_the_mean_size": 9.3, "mean_absolute_difference_in_changes_between_members_as_percent_of_their_mean_size": 53.8}}}, {"quantity": "the polar phase's d33 with its plane clamped, in pm/V", "methods_and_checks": ["DFT, for one domain at 0 K, from structures that the learned potential PET-MAD proposed. Each functional has its own relaxations. Signs are for an axis along the polarisation, as counted from the fluorite structure. This quantity wasn't checked against measurements in HfO2 or ZrO2."], "members": [{"member": "Hf0.5Zr0.5O2", "r²SCAN+rVV10": -3.87, "r²SCAN": -3.54, "PBEsol": -3.81, "LDA": -4.1, "HSE06": -3.4}, {"member": "HfO2", "r²SCAN+rVV10": -3.42, "r²SCAN": -3.14, "PBEsol": -3.43, "LDA": -3.62, "HSE06": -3.18}, {"member": "ZrO2", "r²SCAN+rVV10": -4.38, "r²SCAN": -3.95, "PBEsol": -4.24, "LDA": -4.65, "HSE06": -3.64}], "agreement": {"margin": 0.05, "all methods": {"on_each_member's_sign": {"agree": 3, "disagree": 0}, "on_each_pair's_order": {"agree": 3, "disagree": 0}}, "r²SCAN against r²SCAN+rVV10": {"on_each_member's_sign": {"agree": 3, "disagree": 0}, "on_each_pair's_order": {"agree": 3, "disagree": 0}, "mean_difference": 0.347, "mean_absolute_difference_as_percent_of_the_mean_size": 8.9, "mean_absolute_difference_in_changes_between_members_as_percent_of_their_mean_size": 15.6}, "PBEsol against r²SCAN+rVV10": {"on_each_member's_sign": {"agree": 3, "disagree": 0}, "on_each_pair's_order": {"agree": 3, "disagree": 0}, "mean_difference": 0.0633, "mean_absolute_difference_as_percent_of_the_mean_size": 1.8, "mean_absolute_difference_in_changes_between_members_as_percent_of_their_mean_size": 15.6}, "LDA against r²SCAN+rVV10": {"on_each_member's_sign": {"agree": 3, "disagree": 0}, "on_each_pair's_order": {"agree": 3, "disagree": 0}, "mean_difference": -0.233, "mean_absolute_difference_as_percent_of_the_mean_size": 6.0, "mean_absolute_difference_in_changes_between_members_as_percent_of_their_mean_size": 7.3}, "HSE06 against r²SCAN+rVV10": {"on_each_member's_sign": {"agree": 3, "disagree": 0}, "on_each_pair's_order": {"agree": 3, "disagree": 0}, "mean_difference": 0.483, "mean_absolute_difference_as_percent_of_the_mean_size": 12.4, "mean_absolute_difference_in_changes_between_members_as_percent_of_their_mean_size": 52.1}}}, {"quantity": "the tetragonal phase's mean static permittivity", "methods_and_checks": ["DFT, for one domain at 0 K, from structures that the learned potential PET-MAD proposed. Each functional has its own relaxations. Against measurements, the static permittivity of stress-free cells in r²SCAN+rVV10 had errors of −31 to +145% (8 values) in HfO2 and its alloys and −11 to +27% (6 values) in ZrO2 and its alloys."], "members": [{"member": "Hf0.5Zr0.5O2", "r²SCAN+rVV10": 59.5, "r²SCAN": 70.6, "PBEsol": 64.2, "LDA": 51.9, "HSE06": 62.1}, {"member": "HfO2", "note": "In r²SCAN, PBEsol and HSE06 the tetragonal cell has distorted with the cell's own period, and only 57 to 79% of the Hf and Zr that could have eight bonds keep them. That can halve its permittivity. The other methods are in a less distorted form. In r²SCAN+rVV10 the tetragonal cell would deform if it were wholly free, so its permittivity is only that of a held cell. The other methods weren't tested for that. The tetragonal phase's atoms moved further after its cell was relaxed, which leaves a stress of 0.7 GPa in PBEsol.", "PBEsol": 61.4, "LDA": 61.9, "HSE06": 46.0}, {"member": "ZrO2", "r²SCAN+rVV10": 52.8, "r²SCAN": 60.5, "PBEsol": 56.7, "LDA": 49.0, "HSE06": 56.8}]}, {"quantity": "the monoclinic phase's mean static permittivity", "methods_and_checks": ["DFT, for one domain at 0 K, from structures that the learned potential PET-MAD proposed. Each functional has its own relaxations. Against measurements, the static permittivity of stress-free cells in r²SCAN+rVV10 had errors of −31 to +145% (8 values) in HfO2 and its alloys and −11 to +27% (6 values) in ZrO2 and its alloys."], "members": [{"member": "Hf0.5Zr0.5O2", "r²SCAN+rVV10": 18.9, "r²SCAN": 19.3, "PBEsol": 19.8, "LDA": 18.8, "HSE06": 18.5}, {"member": "HfO2", "r²SCAN+rVV10": 17.8, "r²SCAN": 18.2, "PBEsol": 18.8, "LDA": 17.9, "HSE06": 17.5}, {"member": "ZrO2", "r²SCAN+rVV10": 20.1, "r²SCAN": 20.4, "PBEsol": 20.9, "LDA": 19.8, "HSE06": 19.5}], "agreement": {"margin": 0.2, "all methods": {"on_each_member's_sign": {"agree": 3, "disagree": 0}, "on_each_pair's_order": {"agree": 3, "disagree": 0}}, "r²SCAN against r²SCAN+rVV10": {"on_each_member's_sign": {"agree": 3, "disagree": 0}, "on_each_pair's_order": {"agree": 3, "disagree": 0}, "mean_difference": 0.367, "mean_absolute_difference_as_percent_of_the_mean_size": 1.9, "mean_absolute_difference_in_changes_between_members_as_percent_of_their_mean_size": 4.3}, "PBEsol against r²SCAN+rVV10": {"on_each_member's_sign": {"agree": 3, "disagree": 0}, "on_each_pair's_order": {"agree": 3, "disagree": 0}, "mean_difference": 0.9, "mean_absolute_difference_as_percent_of_the_mean_size": 4.8, "mean_absolute_difference_in_changes_between_members_as_percent_of_their_mean_size": 8.7}, "LDA against r²SCAN+rVV10": {"on_each_member's_sign": {"agree": 3, "disagree": 0}, "on_each_pair's_order": {"agree": 3, "disagree": 0}, "mean_difference": -0.1, "mean_absolute_difference_as_percent_of_the_mean_size": 0.9, "mean_absolute_difference_in_changes_between_members_as_percent_of_their_mean_size": 17.4}, "HSE06 against r²SCAN+rVV10": {"on_each_member's_sign": {"agree": 3, "disagree": 0}, "on_each_pair's_order": {"agree": 3, "disagree": 0}, "mean_difference": -0.433, "mean_absolute_difference_as_percent_of_the_mean_size": 2.3, "mean_absolute_difference_in_changes_between_members_as_percent_of_their_mean_size": 13.0}}}]}